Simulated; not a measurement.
{"material": "amorphous Sn₆₅In₃₅ oxide", "nominal_atomic_percent": {"In": 12.39, "O": 64.6, "Sn": 23.01}, "how_its_cells_were_made": "The learned potential PET-MAD-S 1.6 cooled 6 melts of about 98 atoms (starting temperature 3500 to 3900 K) at 77 to 86 K/ps, with its pressure corrected to DFT's, to 45% of their starting temperature, and then to 300 K in a few ps. VASP, in r²SCAN+rVV10 without spin, then relaxed each glass's atoms and volume at 0 K. Springs kept the hot anions from pairing. So fast a quench leaves more disorder than a real glass has, and the composition may really crystallise or unmix.", "cell": "Number 6 of 6. One cell's values scatter about the glass's.", "atoms_in_the_cell": {"In": 12, "O": 62, "Sn": 22}, "structure": {"method": "A learned potential's quench, last relaxed in r²SCAN+rVV10 by our DFT code.", "cubic_cell_side_angstrom": 10.646, "positions_angstrom": {"In": [[3.33, 6.84, 9.79], [4.08, 1.96, 4.12], [4.9, 6.63, 3.63], [8.35, 2.78, 4.04], [0.47, 4.86, 4.86], [6.54, 0.42, 2.8], [1.03, 1.75, 2.68], [6.41, 4.31, 2.05], [1.75, 9.72, 4.3], [4.15, 9.94, 8.79], [6.21, 1.71, 7.38], [9.14, 10.04, 5.02]], "O": [[6.53, 5.32, 4.28], [5.04, 8.1, 2.09], [0.06, 3.92, 6.78], [7.19, 10.63, 4.99], [3.96, 7.91, 8.11], [4.67, 10.51, 3.78], [9.86, 8.5, 6.24], [3.21, 9.07, 0.13], [7.46, 3.06, 8.64], [7.9, 0.58, 8.01], [1.33, 6.36, 6.14], [6.92, 6.44, 2.13], [7.49, 2.96, 5.91], [0.8, 3.44, 1.25], [7.97, 5.26, 10.58], [2.12, 1.09, 4.7], [10.62, 1.65, 8.97], [2.27, 3.59, 5.33], [7.49, 7.83, 4.9], [4.82, 2.74, 5.9], [7.57, 9.23, 2.06], [3.06, 2.62, 2.43], [1.18, 7.34, 8.94], [5.89, 9.21, 9.93], [2.1, 8.96, 6.2], [5.11, 10.48, 6.94], [5.41, 6.32, 10.21], [2.48, 8.13, 3.14], [7.21, 8.54, 7.36], [9.82, 9.27, 8.91], [8.66, 4.48, 2.7], [4.89, 1.28, 9.05], [0.21, 8.75, 0.83], [0.25, 4.44, 9.59], [4.25, 5.51, 5.84], [6.19, 2.53, 3.24], [10.51, 2.71, 4.31], [2.15, 10.56, 2.18], [10.25, 6.27, 0.88], [9.15, 5.68, 5.27], [5.04, 0.56, 1.25], [5.82, 3.48, 0.26], [4.4, 5.02, 2.49], [2.25, 2.49, 7.81], [4.56, 8.0, 5.17], [8.12, 7.92, 10.22], [2.72, 5.39, 8.15], [10.64, 0.4, 6.34], [7.03, 5.75, 7.38], [2.35, 6.33, 0.88], [10.5, 10.14, 3.48], [9.96, 7.49, 3.28], [2.52, 1.31, 10.55], [3.13, 3.77, 10.47], [8.27, 0.13, 10.6], [5.21, 4.03, 7.95], [8.53, 1.02, 2.93], [9.52, 6.41, 8.22], [1.4, 5.41, 3.11], [0.08, 0.78, 0.98], [8.75, 2.66, 0.63], [1.9, 10.14, 8.76]], "Sn": [[6.21, 4.5, 6.06], [6.05, 9.2, 5.77], [9.61, 4.39, 0.74], [4.39, 2.11, 0.13], [8.44, 7.05, 6.65], [6.54, 4.75, 9.34], [8.32, 6.42, 3.57], [7.69, 9.56, 9.07], [3.43, 3.9, 6.96], [0.96, 2.16, 6.13], [2.62, 4.49, 1.72], [3.88, 9.66, 2.01], [6.46, 7.77, 0.68], [0.57, 9.41, 7.48], [8.73, 1.8, 9.51], [10.04, 7.49, 9.93], [9.29, 10.22, 1.69], [0.66, 5.51, 7.92], [1.49, 10.24, 0.11], [1.41, 2.79, 9.74], [0.95, 7.17, 2.18], [3.16, 7.18, 6.47]]}}, "density": {"method": "The volume that VASP's r²SCAN+rVV10 gave after the learned potential's quench.", "known_error": "It was 4% from the measured density (root mean square) in 45 oxide glasses and dense films.", "g_per_cm3": 6.86}, "thermal_conductivity": {"method": "Calculated by the harmonic theory of Allen and Feldman, in r²SCAN+rVV10 without spin, by our plane-wave PAW DFT code. That relaxed the cell's atoms again at its volume, to 0.003 eV/Å, and found its force constants by perturbation theory, at 500 eV and Γ. They were interpolated to 4×4×4 wavevectors, with the long-ranged forces of the Born charges. A mode's diffusivity sums its couplings to the others by the heat flux, and we gave that sum's delta function a Gaussian's standard deviation of 1.1 meV, which is four spacings of the lower half of the modes. The modes have Bose–Einstein statistics, and the structure is frozen at every temperature. Anharmonicity, the long free paths of sound waves, any electrons' heat and a film's interfaces are left out.", "known_error": "It usually reads low, and it failed its check on films. For about 55 bulk oxide glasses at room temperature, it gave a median 0.8 of the measured value, and 0.65 to 1.1 for eight in ten. About a quarter of those were measured as diffusivities, which we multiplied by our own heat capacities. For 19 oxide and nitride films the median was 0.8 too, but that range was 0.5 to 1.6, and it predicted the changes between one laboratory's films no better than assuming none. In–Zn and In–Ga–Zn oxides read 0.45 to 0.75, and no oxide of Hf or Zr could be checked. Other temperatures are nearly unchecked, and the cold values can be much lower still, as Si₃N₄'s was at 100 K.", "at_300_k_w_per_m_k": 0.8, "along_x_y_and_z_at_300_k_w_per_m_k": [0.809, 0.813, 0.777], "by_temperature_w_per_m_k": {"100 K": 0.439, "150 K": 0.58, "200 K": 0.68, "250 K": 0.75, "300 K": 0.8, "400 K": 0.861, "500 K": 0.894, "600 K": 0.914}}, "dielectric_response": {"method": "Perturbation theory in r²SCAN+rVV10 by our DFT code, on a shifted 2×2×2 mesh, with the ions' part from the harmonic modes at Γ. One soft mode can dominate that part in a cell.", "known_error": "These weren't themselves checked against measurements. In 356 oxide cells both constants were a median 2% above those of a method in VASP, whose static constant erred by about 25% against measured oxides. That one was 1.6 to 1.8 times too high for five of nine films with much La or Zr, and only 0.4 to 0.6 of the four highest measured constants, those of Nb₂O₅, SrTa₂O₆, LaLuO₃ and a bismuth borate.", "electronic_dielectric_constant": 4.41, "static_dielectric_constant": 22.0, "mean_born_charges_e": {"In": 3.43, "O": -2.12, "Sn": 4.11}}, "run_times": ["r²SCAN+rVV10 relaxation, perturbation theory with a field and Allen–Feldman sums in our DFT code (96 atoms): 632 s on 16 vCPUs (AMD EPYC)."]}